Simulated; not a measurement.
{"formula": "AuGe2S2", "space_group": "C2/m", "property": "relaxed structure and formation energy", "method": {"name": "r²SCAN+rVV10", "program": "dft", "known_error": "On layered crystals in our tests, it missed measured formation enthalpies by 0.08 eV per atom and volumes by 1.9% on average. Its competing phases and elements may have used any of our builds. Put on one zero, their energies agreed within 0.13 meV per atom in nine of ten, but about one magnetic run in fifty ended in another state."}, "notes": ["A learned potential took the relaxation's first steps, and DFT finished it. No distortion of lower symmetry was looked for, except any that an order of spins or orbitals brings, so the crystal may be unstable against one.", "The values with spin–orbit coupling rest on a further run, with no atom moved. All the others leave it out.", "The hull is built from a list of measured and predicted phases of these elements, in the same method. Most of those were relaxed by a learned potential and then loosely by DFT, which in a few left the potential's cell as it was.", "In our tests the cohesive energies of 22 transition metals missed by 0.4 eV per atom on average, and a compound carries its elements' errors in proportion.", "The states at the Fermi level are averaged over about 0.1 eV.", "A label such as Ge1 counts that element's sites, in the structure's order.", "The formation energy is relative to fcc Au, diamond Ge and orthorhombic S₈.", "Our list of phases has no other structure of this formula, so none was compared."], "caution": "Some of these results are doubtful; see the notes after them.", "structure": {"cell": {"a": 21.173, "b": 3.397, "c": 5.98, "beta": 102.07}, "sites": [["Au", "4i", 0.2251, 0, 0.3044], ["Ge", "4i", 0.1172, 0, 0.4096], ["Ge", "4i", 0.3133, 0, 0.0701], ["S", "4i", 0.1097, 0, 0.7981], ["S", "4i", 0.4491, 0, 0.7237]], "relaxed_in": "r²SCAN+rVV10", "before_relaxation": {"source": "a calculated one from the Alexandria database", "space_group": "C2/m", "cell": {"a": 22.907, "b": 3.433, "c": 6.13, "beta": 102.69}, "sites": [["Au", "4i", 0.225, 0, 0.3031], ["Ge", "4i", 0.1235, 0, 0.4034], ["Ge", "4i", 0.3086, 0, 0.0759], ["S", "4i", 0.1196, 0, 0.7925], ["S", "4i", 0.4398, 0, 0.7187]]}}, "values": {"formation_energy_eV_per_atom": -0.186, "energy_above_hull_meV_per_atom": 54, "cohesive_energy_eV_per_atom": 3.8, "band_gap_eV": 0.0, "states_at_fermi_level_per_eV_per_atom": 0.28, "unenhanced_sommerfeld_coefficient_mJ_per_K2_per_mol_of_atoms": 0.65, "density_g_per_cm3": 6.42, "volume_Å3_per_atom": 21.03, "magnetic_order": "none", "formation_energy_with_spin_orbit_eV_per_atom": -0.188, "band_gap_with_spin_orbit_eV": 0.0, "states_at_fermi_level_with_spin_orbit_per_eV_per_atom": 0.28, "dimensions_of_bonding": 2, "is_polar": false, "nearest_neighbours_Å": {"Ge–S": 2.24, "Au–Ge": 2.49}, "neighbours": {"Au": "4 Ge (1 at 2.49, 1 at 2.56 and 2 at 2.79 Å) and 2 Au at 2.90 Å", "Ge1": "3 S (2 at 2.24 and 1 at 2.36 Å) and 1 Au at 2.49 Å [GeS₃, with angles of 99 and 101°]", "Ge2": "2 S at 2.37 Å and 3 Au (1 at 2.56 and 2 at 2.79 Å)", "S1": "3 Ge (1 at 2.36 and 2 at 2.37 Å)", "S2": "2 Ge at 2.24 Å (99° apart)"}, "shortest_distances_of_other_pairs_Å": {"Ge–Ge": 3.13}, "lowest_mixture_of_other_formulas": [{"formula": "GeS2", "space_group": "I-42d", "share_of_atoms": 0.6, "formation_energy_eV_per_atom": -0.399, "structure_is_from": "the Materials Project"}, {"formula": "Au", "share_of_atoms": 0.2}, {"formula": "Ge", "share_of_atoms": 0.2}], "energy_above_that_mixture_meV_per_atom": 54}, "notes_on_the_results": {"notes": ["In a separate calculation of its elastic constants at 0 K, a strain lowered the structure's energy, so it came out mechanically unstable. These values are for it undistorted.", "Through its 3 S, Ge1 shares corners with 4 Ge (Ge–S–Ge 98 to 99°). Through its 2 S, Ge2 shares corners with 4 Ge (Ge–S–Ge 91 to 98°). That count leaves out Au.", "The strongest bonds, judged by their lengths, form layers, and the shortest contact between those is S–S at 3.55 Å.", "No lower state came from starting with parallel spins.", "Its electrons could fill whole bands, but these overlap the next by at least 0.98 eV."]}, "run_times": {"relaxation_and_ground_state": ["The learned potential PET-MAD, first guess at the structure, which DFT may not use (10 atoms): 12 s on 4 vCPUs (Intel Xeon).", "r²SCAN+rVV10 single point (10 atoms, 49 k-points, spin-polarised): 25 s on 4 vCPUs (AMD EPYC).", "r²SCAN+rVV10 single point, 3 runs (10 atoms, 192 k-points, light settings): from 8 s to 10 s (spin-polarised) on 16 vCPUs (AMD EPYC), summing to 28 s.", "r²SCAN+rVV10 relaxation, 3 runs (10 atoms): from 10 s (192 k-points, 2 steps) to 28 s (480 k-points, 5 steps) on 16 vCPUs (AMD EPYC), summing to 58 s.", "r²SCAN+rVV10 single point with band energies (10 atoms, 225 k-points, bands at 314 k-points): 18 s on 16 vCPUs (AMD EPYC).", "r²SCAN+rVV10 single point with density of states (10 atoms, 135 k-points, 1,080-point k-mesh for the density of states): 9 s on 16 vCPUs (AMD EPYC).", "r²SCAN+rVV10+SOC single point with density of states (10 atoms, 135 k-points, 1,080-point k-mesh for the density of states): 43 s on 16 vCPUs (AMD EPYC).", "Together these used 44 vCPU-minutes."]}}